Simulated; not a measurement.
{"formula": "Cu2GeSe3", "space_group": "Cc", "property": "point defect", "of": {"defect": "F on Se's site", "site": ["Se", "4a", 0.3798, 0.0847, 0.1314]}, "method": {"name": "r²SCAN supercell at one k-point, searched from several starting structures in PBEsol, corrected for its size, and set against HSE06's band edges", "program": "VASP 6.6.1, with our DFT code for the band edges and the permittivity, and pydefect 0.10.1 for the correction", "known_error": "Twenty donors' levels were 0.15 eV from measured ones on average, but the seven deeper than 0.1 eV were 0.4 off and the worst 1.4; formation energies were 0.5 eV off for Schottky and Frenkel pairs, nearly all in halides, and a like calculation of neutral oxygen vacancies was 0.8 eV off; those tests had no host whose gap r²SCAN closes."}, "notes": ["Aligned by the mean electrostatic potential, HSE06's valence-band top lies 0.48 eV below r²SCAN's, and its conduction-band bottom 0.09 eV below r²SCAN's, whose gap is 0.07 eV with the supercell's settings. Unless it is said below, a deep level stays put while those edges move, so its depth changes by that edge's shift.", "F₂ is taken as no richer than at 1000 K and 1 bar, and all else is at 0 K.", "Only the nearest neighbours are listed, so longer bonds may be left out.", "The remaining notes are on the crystal's structure and ground state.", "r²SCAN puts Cu's and Ag's filled d levels too high, so such a compound's gap is typically 0.6 to 1.1 eV too narrow, and can close."], "caution": "Some of these results are doubtful; see the notes after them.", "values": {"host_band_gap_eV": 0.46, "stable_charges": [0, -1], "further_charges_may_be_stable": true, "transition_levels": [{"charges": "0/-1", "above_valence_band_eV": null, "below_conduction_band_eV": null}], "formation_energy_with_fermi_level_at_valence_band_top_eV": {"0": null, "-1": 1.92}, "formation_energy_with_fermi_level_in_mid_gap_eV": 1.69, "growth_for_these_energies": {"favours_the_defect": "most", "chemical_potentials_from_elements_at_0_K_eV": {"F": -3.28, "Se": -0.48}, "in_equilibrium_with": ["the phases into which the crystal would decompose, in its place", "elemental Ge", "solid Cu₅Ge₂Se₇ (structure by analogy)", "solid Ge₅F₁₂ from the Materials Project"]}}, "structure": {"cell": {"a": 6.784, "b": 11.822, "c": 6.826, "beta": 109.16}, "sites": [["Cu", "4a", 0, 0.0842, 0], ["Cu", "4a", 0.0117, 0.2521, 0.5025], ["Ge", "4a", 0.0228, 0.4129, 0.0196], ["Se", "4a", 0.3798, 0.0847, 0.1314], ["Se", "4a", 0.3851, 0.2498, 0.6321], ["Se", "4a", 0.3931, 0.4151, 0.1281]], "relaxed_in": "r²SCAN", "starting_structure": "a measured one from the Crystallography Open Database"}, "ground_state": {"method": "r²SCAN", "program": "our DFT code", "energy_above_hull_meV_per_atom": 12, "magnetic_order": "none"}, "notes_on_the_results": {"notes": ["Charges from +1 to −1 were calculated, in a supercell of 48 atoms whose images lie 10.4 Å apart. There, at one mean-value k-point, away from Γ, VASP relaxed ten defect structures with PBEsol, and then, with r²SCAN, the best at each charge that the defect held. A relaxation stops, often at its first step in the second functional, once it is predicted to gain under 4 meV more in the first or 8 meV in the second, and that gain is counted. One that runs out of steps may have up to 50 meV left. The size correction (after Kumagai and Oba) uses a static permittivity of 14.4 to 19.3 by axis, from our DFT code's perturbation theory with r²SCAN. That functional gives this crystal a direct gap of only 0.12 eV, so the permittivity is a rough one, from a coarse k-mesh that avoids the points of high symmetry. Of three sites it is on the one that is lowest at a charge of +1, by 0.23 and 0.30 eV in PBEsol. Its other charges were started only there, and on another site its levels may differ.", "The level (0/−1) isn't settled: at a charge of 0, no state was found that holds its hole, but with a calculated band mass of 20 free-electron masses that would be bound too tightly for a hydrogen-like model. It isn't known whether the defect can turn positive.", "At a charge of −1, it has 1 Ge at 1.83 Å and 1 Cu at 2.45 Å, where Se had 2 Cu at 2.42 Å and 2 Ge at 2.48 to 2.51 Å (of which 1 Cu is now 3.58 Å away and 1 Ge is now 2.85 Å away), and lies 1.1 Å off the site.", "These energies put the crystal 12 meV per atom above its competing phases of other formulas, which is within the functional's error, so it is taken as level with them, which narrows the chemical potentials' range or fixes them.", "These further numbers aren't settled. With a calculated band mass of 20 free-electron masses, a hydrogen-like model would bind the hole at a charge of 0 by roughly 1 eV, though it doesn't hold for so tight an orbit.", "By a count of its electrons it could be a donor, but no run at a positive charge gave a state that is counted. r²SCAN's valence band lies above HSE06's, and may cover a donor level. So any level near that band may be wrong, and a positive charge may be stable.", "These numbers aren't settled, and are only for information. With the Fermi level at the valence-band top, the formation energy came out at 1.77 eV or less at a charge of 0. A bound isn't a run's energy, but that of the next charge with a weakly bound carrier added."]}, "run_times": {"this_property": ["Our DFT code, r²SCAN single point (12 atoms, 36 k-points): 11 s on 4 vCPUs (Intel Xeon 6975P-C).", "Our DFT code, HSE06 single point with band energies, 2 runs (12 atoms, 4×4×4 k-mesh): 3.0 min (bands at 4 k-points) and 3.8 min (bands at 5 k-points) on 16 vCPUs (AMD EPYC).", "Our DFT code, HSE06 single point (12 atoms, 4×4×4 k-mesh): 2.2 min on 16 vCPUs (AMD EPYC).", "Our DFT code, r²SCAN single point with band energies (12 atoms, 80 k-points, bands at 4 k-points): 23 s on 4 vCPUs (AMD EPYC).", "Our DFT code, r²SCAN DFPT permittivity and Born charges with their ground state (12 atoms, 36 k-points): 4.6 min on 16 vCPUs (AMD EPYC).", "Our DFT code, r²SCAN DFPT Γ-point phonons with their ground state (12 atoms, 36 k-points): 34 min on 16 vCPUs (AMD EPYC).", "pydefect, finite-size charge corrections, 9 runs: 2 to 3 s each on 4 vCPUs (AMD EPYC), summing to 21 s.", "Its runs, timed or not, include those on the perfect crystal, and any on an element, but not those behind its hull of competing phases."]}}